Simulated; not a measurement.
{"formula": "Fe3Ni3Ir2", "space_group": "Immm", "property": "relaxed structure and formation energy", "method": {"name": "r²SCAN", "program": "dft", "known_error": "On magnetic metals in our tests, it missed measured formation enthalpies by 0.08 eV per atom and volumes by 2% on average. Its competing phases and elements may have used any of our builds. Put on one zero, their energies agreed within 0.13 meV per atom in nine of ten, but about one magnetic run in fifty ended in another state."}, "notes": ["A learned potential took the relaxation's first steps, and DFT finished it. No distortion of lower symmetry was looked for, except any that an order of spins or orbitals brings, so the crystal may be unstable against one.", "The values with spin–orbit coupling rest on a further run, with no atom moved and the spins started along c. All the others leave it out.", "The hull is built from a list of measured and predicted phases of these elements, in the same method. Most of those were relaxed by a learned potential and then loosely by DFT, which in a few left the potential's cell as it was.", "In our tests the cohesive energies of 22 transition metals missed by 0.4 eV per atom on average, and a compound carries its elements' errors in proportion.", "The states at the Fermi level are averaged over about 0.1 eV.", "A label such as Fe1 counts that element's sites, in the structure's order.", "The formation energy is relative to ferromagnetic bcc Fe, ferromagnetic fcc Ni and fcc Ir.", "Our list of phases has no other structure of this formula, so none was compared.", "r²SCAN puts the magnetic metals Cr, Fe and Co too low in energy beside many of their compounds, so one that has been made can seem unstable, most of all where that element is among its competing phases. In our tests, the formation energies of CoSb, Co₂P, Zr₂Co, HfCo₂, FeGe, FeSi and Cr₃Si lay about 0.1 to 0.2 eV per atom above measured ones, but those of Pt's alloys with Cr or Fe (CrPt₃, FePt, FePt₃ and Fe₃Pt) lay about as far below.", "r²SCAN can give a metal moments that are too large, or that the real one lacks, and can choose the wrong order."], "values": {"formation_energy_eV_per_atom": -0.059, "energy_above_hull_meV_per_atom": 106, "cohesive_energy_eV_per_atom": 5.33, "band_gap_eV": 0.0, "states_at_fermi_level_per_eV_per_atom": 0.92, "unenhanced_sommerfeld_coefficient_mJ_per_K2_per_mol_of_atoms": 2.16, "density_g_per_cm3": 12.47, "volume_Å3_per_atom": 12.12, "magnetic_order": "antiferromagnetic", "kind_of_order_is_decided_in_this_method": true, "net_moment_μB_per_formula_unit": 0.0, "formation_energy_with_spin_orbit_eV_per_atom": -0.063, "band_gap_with_spin_orbit_eV": 0.0, "states_at_fermi_level_with_spin_orbit_per_eV_per_atom": 0.93, "dimensions_of_bonding": 3, "is_polar": false, "nearest_neighbours_Å": {"Fe–Ni": 2.5, "Ni–Ni": 2.51, "Fe–Ir": 2.58}, "neighbours": {"Fe1": "8 Ni (4 at 2.50 and 4 at 2.64 Å) and 4 Fe at 2.52 Å [cuboctahedron]", "Fe2": "6 Ni (2 at 2.52 and 4 at 2.64 Å), 2 Fe at 2.52 Å and 4 Ir (2 at 2.58 and 2 at 2.59 Å) [cuboctahedron]", "Ni1": "4 Ni at 2.51 Å and 8 Fe (4 at 2.52 and 4 at 2.64 Å) [cuboctahedron]", "Ni2": "6 Fe (2 at 2.50 and 4 at 2.64 Å), 2 Ni at 2.51 Å and 4 Ir at 2.60 Å [cuboctahedron]", "Ir": "4 Fe (2 at 2.58 and 2 at 2.59 Å), 4 Ni at 2.60 Å and 4 Ir at 2.64 Å [cuboctahedron]"}, "lowest_mixture_of_other_formulas": [{"formula": "FeIr", "space_group": "Pm-3m", "share_of_atoms": 0.5, "formation_energy_eV_per_atom": -0.2, "structure_is_by_analogy": true}, {"formula": "FeNi3", "space_group": "Pm-3m", "share_of_atoms": 0.5, "formation_energy_eV_per_atom": -0.13, "structure_is_from": "the Materials Project"}], "energy_above_that_mixture_meV_per_atom": 106}, "structure": {"cell": {"a": 3.739, "b": 3.721, "c": 13.944}, "sites": [["Fe", "2a", 0, 0, 0], ["Fe", "4j", 0.5, 0, 0.1215], ["Ni", "2c", 0.5, 0.5, 0], ["Ni", "4j", 0.5, 0, 0.3798], ["Ir", "4i", 0, 0, 0.2501]], "relaxed_in": "r²SCAN", "before_relaxation": {"source": "a calculated one from the Alexandria database", "space_group": "Immm", "cell": {"a": 3.74, "b": 3.743, "c": 13.94}, "sites": [["Fe", "2a", 0, 0, 0], ["Fe", "4j", 0.5, 0, 0.1208], ["Ni", "2c", 0.5, 0.5, 0], ["Ni", "4j", 0.5, 0, 0.3813], ["Ir", "4i", 0, 0, 0.2506]]}}, "run_times": {"relaxation_and_ground_state": ["The learned potential PET-OMat, first guess at the structure, which DFT may not use (8 atoms): 9 s on 4 vCPUs (AMD EPYC).", "r²SCAN single point, 9 runs (8 atoms): from 10 s (336 k-points, light settings) to 28 s (336 k-points, spin-polarised, light settings) on 4 vCPUs (AMD EPYC), summing to 2.8 min.", "r²SCAN single point, 10 runs (spin-polarised): from 11 s (16 atoms, 168 k-points, light settings) to 28 s (16 atoms, 200 k-points, light settings) on 16 vCPUs (AMD EPYC), summing to 3.3 min.", "r²SCAN relaxation, 4 runs (spin-polarised): from 18 s (8 atoms, 392 k-points, 6 steps) to 35 s (16 atoms, 462 k-points, 4 steps) on 16 vCPUs (AMD EPYC), summing to 96 s.", "r²SCAN single point with band energies (16 atoms, 462 k-points, bands at 224 k-points, spin-polarised): 42 s on 16 vCPUs (AMD EPYC).", "r²SCAN single point with density of states (16 atoms, 120 k-points, 960-point k-mesh for the density of states, spin-polarised): 30 s on 16 vCPUs (AMD EPYC).", "r²SCAN+SOC single point with density of states (16 atoms, 120 k-points, 960-point k-mesh for the density of states): 92 s on 16 vCPUs (AMD EPYC).", "Together these used 2.2 vCPU-hours."]}}